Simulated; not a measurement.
{"formula": "C9H12BrNO3S", "space_group": "P-1", "property": "band gap", "method": {"name": "HSE06, without phonons or spin–orbit coupling, but for the values that name the coupling", "program": "dft", "known_error": "In our tests on crystals of molecules or rare-gas atoms, HSE06's gap was 2 to 4.6 eV narrower than our G₀W₀'s and 3.8 narrower than one measured band gap, though 0.3 above one edge of absorption."}, "notes": ["HSE06's band edges were sought on its k-mesh, at points where the ground state's bands lie at or near their edges, and where its own levels pointed to a narrower gap. So a place that symmetry doesn't fix is usually taken from those bands, and is only rough.", "Coordinates of k are in the reciprocal axes of the conventional cell."], "values": {"band_gap_eV": 5.87, "gap_type": "indirect", "valence_top_at": "zone-boundary point k = (0, 0, 0.5)", "conduction_bottom_at": "zone-boundary point k = (0.5, −0.5, 0.5)", "least_direct_gap_eV": 5.97, "least_direct_gap_at": "near k = (−0.07, 0.15, 0.25)", "band_gap_with_spin_orbit_eV": 5.85}, "structure": {"cell": {"a": 5.687, "b": 9.523, "c": 10.565, "alpha": 114.96, "beta": 89.65, "gamma": 99.74}, "sites": [["C", "2i", 0.0483, 0.2613, 0.2052], ["C", "2i", 0.0218, 0.6011, 0.7605], ["C", "2i", 0.1728, 0.8503, 0.7935], ["C", "2i", 0.2078, 0.0281, 0.8637], ["C", "2i", 0.2414, 0.8027, 0.638], ["C", "2i", 0.267, 0.7123, 0.1165], ["C", "2i", 0.2867, 0.6289, 0.7407], ["C", "2i", 0.3196, 0.6445, 0.6], ["C", "2i", 0.4285, 0.945, 0.6566], ["H", "2i", 0.087, 0.5125, 0.2621], ["H", "2i", 0.0394, 0.0709, 0.8874], ["H", "2i", 0.227, 0.2351, 0.1926], ["H", "2i", 0.1524, 0.7754, 0.1956], ["H", "2i", 0.214, 0.5473, 0.5113], ["H", "2i", 0.197, 0.5861, 0.0709], ["H", "2i", 0.321, 0.0738, 0.9612], ["H", "2i", 0.2853, 0.7523, 0.0336], ["H", "2i", 0.4583, 0.9578, 0.5604], ["H", "2i", 0.3946, 0.5546, 0.7594], ["H", "2i", 0.4022, 0.0649, 0.3012], ["H", "2i", 0.5076, 0.6522, 0.5774], ["O", "2i", 0.2999, 0.351, 0.9023], ["O", "2i", 0.3599, 0.7931, 0.8392], ["O", "2i", 0.4849, 0.276, 0.6737], ["N", "2i", 0.3238, 0.0747, 0.7579], ["S", "2i", 0.4482, 0.258, 0.8017], ["Br", "2i", 0.0289, 0.2099, 0.4846]], "relaxed_in": "r²SCAN+rVV10", "starting_structure": "a measured one from the Crystallography Open Database"}, "ground_state": {"method": "r²SCAN+rVV10", "program": "dft", "energy_above_hull_meV_per_atom": 305, "band_gap_eV": 4.75, "magnetic_order": "none"}, "notes_on_the_results": {"notes": ["The gap with spin–orbit coupling is HSE06's, less the 0.02 eV that the coupling takes from the gap in r²SCAN on this structure.", "The remaining notes are on the crystal's structure and ground state.", "Its volume ends 8% smaller than in the measured structure from which it began. The calculation leaves out thermal and zero-point expansion."]}, "run_times": {"this_property": ["HSE06 single point with band energies (54 atoms, 12 k-points, bands at 5 k-points): 29 s on 16 vCPUs (AMD EPYC).", "r²SCAN single point, 2 runs (54 atoms): 6 s (24 k-points) and 16 s (84 k-points) on 16 vCPUs (AMD EPYC).", "r²SCAN single point with band energies, 2 runs (54 atoms, 24 k-points): 15 s (bands at 44 k-points) and 20 s (bands at 81 k-points) on 16 vCPUs (AMD EPYC).", "r²SCAN+SOC single point with band energies (54 atoms, 24 k-points, with a search for the band edges over many further k-points): 24 s on 16 vCPUs (AMD EPYC).", "Together these used 29 vCPU-minutes.", "Of these, the runs added for a study of the band edges with spin–orbit coupling (methods run: r²SCAN, r²SCAN+SOC) used 22 vCPU-minutes.", "A calculation may also rest on runs that weren't added for it."]}}